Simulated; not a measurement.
{"formula": "BaMg2PtGe", "space_group": "I4mm", "property": "relaxed structure and formation energy", "method": {"name": "r²SCAN", "program": "our DFT code", "known_error": "On alloys and other crystals with few anions or none in our tests, it missed measured formation enthalpies by 0.05 eV per atom and volumes by 1.5% on average. Its competing phases and elements may have used any of our builds. Put on one zero, their energies agreed within 0.13 meV per atom in nine of ten, but about one magnetic run in fifty ended in another state."}, "notes": ["A learned potential took the relaxation's first steps, and DFT finished it. No distortion of lower symmetry was looked for, except any that an order of spins or orbitals brings, so the crystal may be unstable against one.", "The values with spin–orbit coupling rest on a further run, with no atom moved. All the others leave it out. In our tests on six compounds, our DFT code and VASP differed by 0.01 eV per atom on average in the coupling's effect on the formation energy.", "The hull is built from a list of measured and predicted phases of these elements, in the same method. Most of those were relaxed by a learned potential and then loosely by DFT, which in a few left the potential's cell as it was.", "In our tests the cohesive energies of 22 transition metals missed by 0.4 eV per atom on average, and a compound carries its elements' errors in proportion.", "The states at the Fermi level are averaged over about 0.1 eV.", "The formation energy is relative to bcc Ba, hcp Mg, fcc Pt and diamond Ge.", "Our list of phases has no other structure of this formula, so none was compared."], "values": {"formation_energy_eV_per_atom": -0.685, "energy_above_hull_meV_per_atom": 74, "cohesive_energy_eV_per_atom": 3.69, "band_gap_eV": 0.0, "states_at_fermi_level_per_eV_per_atom": 0.46, "unenhanced_sommerfeld_coefficient_mJ_per_K2_per_mol_of_atoms": 1.08, "density_g_per_cm3": 6.35, "volume_Å3_per_atom": 23.74, "magnetic_order": "none", "formation_energy_with_spin_orbit_eV_per_atom": -0.666, "band_gap_with_spin_orbit_eV": 0.0, "states_at_fermi_level_with_spin_orbit_per_eV_per_atom": 0.4, "dimensions_of_bonding": 3, "is_polar": true, "nearest_neighbours_Å": {"Pt–Ge": 2.57, "Mg–Pt": 2.76, "Ba–Ge": 3.45}, "neighbours": {"Ba": "4 Ge at 3.45 Å, 4 Pt at 3.49 Å and 8 Mg (4 at 3.63 and 4 at 3.68 Å)", "Mg": "2 Pt at 2.76 Å, 2 Ge at 2.78 Å, 4 Mg at 3.22 Å and 4 Ba (2 at 3.63 and 2 at 3.68 Å) [distorted cuboctahedron]", "Pt": "1 Ge at 2.57 Å, 4 Mg at 2.76 Å and 4 Ba at 3.49 Å", "Ge": "1 Pt at 2.57 Å, 4 Mg at 2.78 Å and 4 Ba at 3.45 Å"}, "lowest_mixture_of_other_formulas": [{"formula": "BaMgGe", "space_group": "P4/nmm", "share_of_atoms": 0.48, "formation_energy_eV_per_atom": -0.643, "structure_is_from": "the Materials Project"}, {"formula": "Mg3Pt2", "space_group": "C2/c", "share_of_atoms": 0.4, "formation_energy_eV_per_atom": -0.82, "structure_is_from": "our own calculations"}, {"formula": "BaPtGe", "space_group": "P2_13", "share_of_atoms": 0.12, "formation_energy_eV_per_atom": -1.021, "structure_is_from": "the Materials Project"}], "energy_above_that_mixture_meV_per_atom": 74}, "structure": {"cell": {"a": 4.558, "c": 11.428}, "sites": [["Ba", "2a", 0, 0, 0], ["Mg", "4b", 0, 0.5, 0.2472], ["Pt", "2a", 0, 0, 0.3833], ["Ge", "2a", 0, 0, 0.6079]], "relaxed_in": "r²SCAN", "before_relaxation": {"source": "a calculated one from the Open Quantum Materials Database", "space_group": "I4mm", "cell": {"a": 4.591, "c": 11.462}, "sites": [["Ba", "2a", 0, 0, 0], ["Mg", "4b", 0, 0.5, 0.2482], ["Pt", "2a", 0, 0, 0.3841], ["Ge", "2a", 0, 0, 0.609]]}}, "notes_on_the_results": {"notes": ["No moments survive from a start with parallel spins."]}, "run_times": {"relaxation_and_ground_state": ["The learned potential PET-MAD, first guess at the structure, which DFT may not use (5 atoms): 16 s on 4 vCPUs (AMD EPYC).", "Our DFT code, r²SCAN single point, 4 runs (5 atoms): from 7 s (256 k-points, light settings) to 17 s (864 k-points) on 4 vCPUs (AMD EPYC), summing to 43 s.", "Our DFT code, r²SCAN relaxation (5 atoms, 400 k-points, 6 steps): 17 s on 4 vCPUs (AMD EPYC).", "Our DFT code, r²SCAN single point with band energies (5 atoms, 400 k-points, bands at 153 k-points): 21 s on 4 vCPUs (AMD EPYC).", "Our DFT code, r²SCAN single point with density of states (5 atoms, 147 k-points, 1,176-point k-mesh for the density of states): 15 s on 4 vCPUs (AMD EPYC).", "Our DFT code, r²SCAN+SOC single point with density of states (5 atoms, 147 k-points, 1,176-point k-mesh for the density of states): 18 s on 16 vCPUs (AMD EPYC).", "Together these used 12 vCPU-minutes."]}}